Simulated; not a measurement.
{"formula": "CaNiGe2O6", "space_group": "C2/c", "property": "lattice thermal conductivity", "of": {"temperature_K": 600}, "method": {"name": "the phonons' Boltzmann equation with three-phonon, four-phonon and isotope scattering but none by spins, and wave-like tunnelling between branches, on forces from r²SCAN+U", "program": "The DFT code, phono3py 4.13 and FourPhonon 1.3, with our own scripts for the force constants", "known_error": "In our test of r²SCAN near 300 K on 7 crystals with such strongly damped phonons, it was typically a factor of 1.4 from the measured value, and mostly too low. None of those was a metal or a magnet, or held hydrogen."}, "notes": ["The crystal is taken as perfectly ordered, and any mixing of its elements on one kind of site, as in a solid solution, would usually lower the conductivity, and greatly if their masses differ widely.", "The conductivity is a mean over directions, for the perfect lattice as it is at 0 K, whether or not that survives to this temperature.", "The force constants were fitted to the forces in 36 randomly displaced supercells, with Born charges found by perturbation theory with PBEsol+U, on the crystal as relaxed in that, with a U of 6.2 eV on Ni.", "The forces are those of the antiferromagnetic state that was calculated, at 0 K. Heat that the spins carry is left out, and so is their scattering of phonons. That scattering would lower the lattice's part, above all where the spins are disordered. In our test at 300 K, MnF₂, MnO and MnTe, and NiO and Fe₂O₃ with a U, came out at 0.7 to 1.4 times their measured conductivities, but Cr₂O₃ at 3.4 times.", "The strongest bonds set the cubic forces' share, which says little of a loosely held atom.", "The carriers' medians are weighted by the heat that each mode carries, and that of the free path needn't be the product of the other two. These medians follow whichever modes still carry the heat, so more scattering can raise them.", "Branches are counted from the lowest at each wavevector.", "The phonons' mesh has 350 wavevectors, and a listed mode's share of the heat is that of all its equivalent wavevectors together. The modes nearest Γ also stand for the longer waves that the mesh misses, so their shares, and those of the lowest frequencies, depend on the mesh.", "Tunnelling between branches is in the conductivity, and is left out of the shares of the heat and of the medians.", "An element's sites are numbered in the order in which the structure lists them.", "The heat capacity and the diffusivity too are the vibrations' alone.", "Wavevectors q are in the reciprocal axes of the conventional cell.", "The remaining notes are on the crystal's structure and ground state.", "In our tests on oxides of divalent Mn or Ni, the gap in r²SCAN with a U was mostly too narrow, by up to 1.8 eV.", "r²SCAN+U can choose the wrong magnetic order, or give one to a crystal that really has none."], "caution": "Some of these results are doubtful; see the notes after them.", "structure": {"cell": {"a": 10.123, "b": 8.917, "c": 5.414, "beta": 105.36}, "sites": [["Ca", "4e", 0, 0.1973, 0.25], ["Ni", "4e", 0, 0.5877, 0.25], ["Ge", "8f", 0.2152, 0.0987, 0.7763], ["O", "8f", 0.108, 0.4098, 0.1328], ["O", "8f", 0.1371, 0.2645, 0.6587], ["O", "8f", 0.1402, 0.0299, 0.0183]], "relaxed_in": "r²SCAN+U (U = 2.4 eV on Ni)", "starting_structure": "a calculated one from the Materials Project"}, "values": {"conductivity_W_per_m_K": 3.1, "conductivity_by_axis_W_per_m_K": {"a": 2.8, "b": 2.5, "c": 3.8}, "principal_conductivities_W_per_m_K": [2.5, 2.8, 3.9], "isotopically_pure_conductivity_W_per_m_K": 3.1, "conductivity_in_100_nm_grains_W_per_m_K": 2.7, "conductivity_by_axis_within_one_100_nm_grain_W_per_m_K": {"a": 2.4, "b": 2.2, "c": 3.3}, "frequency_below_which_heat_is_carried_in_100_nm_grains_cm-1": {"50%": 83, "90%": 240}, "percent_of_heat_by_the_lowest_three_branches_in_100_nm_grains": 64, "lattice_thermal_diffusivity_mm2_per_s": 0.96, "isochoric_heat_capacity_MJ_per_m3_K": 3.21, "heat_carriers": {"median_free_path_nm": 11, "median_speed_km_per_s": 3.2, "median_lifetime_ps": 3.4, "percent_of_heat_capacity_that_carries_half_the_heat": 0.81}, "frequency_below_which_heat_is_carried_cm-1": {"50%": 71, "90%": 218}, "percent_of_heat_by_frequency_cm-1": {"0 to 50": 31, "50 to 100": 36, "100 to 150": 15, "150 to 200": 6, "200 to 250": 4, "250 to 300": 2, "300 to 350": 1, "over 350": 4}, "percent_of_heat_by_branch": {"1": 22, "2": 27, "3": 21, "4": 4, "5": 3, "6": 2, "7 to 60": 21}, "modes_that_carry_the_most_heat": [{"branch": 3, "at": "q = (1/5, 0, 0)", "equivalent_wavevectors": 2, "frequency_cm-1": 46, "speed_km_per_s": 6.6, "lifetime_ps": 16, "percent_of_heat": 4.6}, {"branch": 3, "at": "q = (0, 0, 1/7)", "equivalent_wavevectors": 2, "frequency_cm-1": 61, "speed_km_per_s": 6.4, "lifetime_ps": 7.4, "percent_of_heat": 2.7}, {"branch": 2, "at": "q = (0, 0, 1/7)", "equivalent_wavevectors": 2, "frequency_cm-1": 32, "speed_km_per_s": 3.5, "lifetime_ps": 21, "percent_of_heat": 2.3}, {"branch": 2, "at": "q = (0, 1/5, 0)", "equivalent_wavevectors": 2, "frequency_cm-1": 28, "speed_km_per_s": 3.7, "lifetime_ps": 21, "percent_of_heat": 2.1}, {"branch": 3, "at": "q = (0, 1/5, 0)", "equivalent_wavevectors": 2, "frequency_cm-1": 42, "speed_km_per_s": 5.4, "lifetime_ps": 8.9, "percent_of_heat": 1.9}, {"branch": 3, "at": "q = (0, 1/5, 1/7)", "equivalent_wavevectors": 4, "frequency_cm-1": 73, "speed_km_per_s": 5.7, "lifetime_ps": 4.3, "percent_of_heat": 1.9}, {"branch": 2, "at": "q = (1/5, 0, −1/7)", "equivalent_wavevectors": 2, "frequency_cm-1": 36, "speed_km_per_s": 3.7, "lifetime_ps": 17, "percent_of_heat": 1.9}, {"branch": 1, "at": "q = (1/5, 1/5, 0)", "equivalent_wavevectors": 4, "frequency_cm-1": 32, "speed_km_per_s": 3.2, "lifetime_ps": 14, "percent_of_heat": 1.8}], "heat_capacity_weighted_anharmonic_linewidth_percent_of_frequency": 4.1, "cubic_forces_at_classical_thermal_displacements_percent_of_harmonic": 22, "four_phonon_percent_of_heat_carrying_phonons_scattering": 12, "tunnelling_percent_of_conductivity": 23}, "ground_state": {"method": "r²SCAN+U", "program": "dft", "energy_above_hull_meV_per_atom": 6, "magnetic_order": "antiferromagnetic"}, "notes_on_the_results": {"notes": ["The direction of the lowest principal value lies along b.", "The conductivity would be 11% higher without four-phonon scattering, and unchanged in the relaxation-time approximation.", "Our own correction for the longest sound waves, which phono3py's mesh samples poorly, gives 11% of the conductivity.", "The grains' walls are taken to scatter every phonon. The conductivity in grains includes 0.71 W/(m K) of tunnelling, which was calculated again with the walls' scattering added to the modes' widths. The values by axis within one grain include tunnelling.", "Tunnelling isn't calculated again for the mean values without four-phonon scattering and with one isotope of each element, but is held at 0.70 W/(m K).", "By the fitted force constants, the lowest optical mode at Γ is 93 cm⁻¹, moving the atoms mostly along c, with 62% of its kinetic energy on Ge and 36% on O (32% on O3); and the lowest mode of the waves that double the cell, at q = (1/2, 1/2, 0), is 67 cm⁻¹, with 51% of its kinetic energy on Ge, 23% on O, 14% on Ni and 12% on Ca. A mode can be low because its atoms are heavy, so these shares needn't show which atom is held most loosely.", "At 600 K its phonons are strongly damped. Heat then also shifts their frequencies, which is left out, and can change the value by a third or more.", "A separate calculation of its harmonic spectrum, by frozen waves, found no imaginary mode at its own wavevectors."]}, "run_times": {"this_property": ["Drawing of randomly displaced supercells: 3 s on 4 vCPUs (Intel Xeon).", "r²SCAN+U single point, 40 runs (spin-polarised): from 27 s (120 atoms, 3 k-points) to 2.2 min (200 atoms, 4 k-points) on 16 vCPUs (AMD EPYC), summing to 46 min.", "PBEsol+U single point, 2 runs (40 atoms, spin-polarised): 17 s (24 k-points) and 61 s (84 k-points) on 4 vCPUs.", "PBEsol+U relaxation (40 atoms, 24 k-points, spin-polarised, 6 steps): 43 s on 4 vCPUs (AMD EPYC 9R45).", "PBEsol+U single point with band energies, 2 runs (40 atoms, 84 k-points, spin-polarised): 2.4 min (bands at 58 k-points) and 3.5 min (bands at 15 k-points) on 4 vCPUs (Intel Xeon).", "PBEsol+U DFPT permittivity and Born charges with their ground state (40 atoms, 45 k-points, further k-points of its own for the field's response, spin-polarised): 85 s on 16 vCPUs (AMD EPYC).", "phono3py and FourPhonon, phonon Boltzmann transport with three-phonon scattering and randomly sampled four-phonon processes, after a fit of force constants to given forces (20 atoms, 350 three-phonon q-points): 5.3 min on 16 vCPUs (AMD EPYC).", "Together these used 15 vCPU-hours."]}}